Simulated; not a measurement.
{"material": "amorphous SiO₂/largely crystalline HfO₂ with an oxide layer of 75% Yb and 25% Sr", "family": "dipole layers between amorphous silica and largely crystalline hafnia", "design": {"dopant": "Yb", "codopant": "Sr", "share": 25}, "added_cations_1e14_per_cm2": {"Sr": 1.81, "Yb": 5.44}, "method": "Learned potentials made this structure. NEP89 quenched the two films, and PET-MAD relaxed them, and then, with every mass set to 25 u, melted the middle of the stack at 5000 K, held it at 3200 K for 4.5 ps, cooled it to 1400 K in 9 ps and then to 100 K, and relaxed it. r²SCAN in VASP at 420 eV (PAW, Γ point, dipole correction) then relaxed it for up to 12 steps, towards 0.12 eV/Å. Atoms tagged 0 stayed where the potentials put them, and those tagged 2 moved as one body. A threshold shift is the vacuum step of a blank, which is the same stack with a layer of HfO₂, less this stack's. The learned potential is poor for open 4f shells, so it melted Lu in place of Yb, and only the DFT relaxation tells the two apart. There Yb is trivalent, with its 4f electrons held in the core, so their levels are left out of the gap. Our DFT code has no PAW file of Eu, Gd or Yb with 4f in the core, so VASP calculated these cells. The undoped ones are our DFT code's.", "check_against_measurements": "This method missed its check: for six elements, differences between mean shifts were 0.32 V off, where 0.25 was allowed and predicting no change gives 0.44. That supports a large change's direction, and not its size. The other quantities are unchecked. Measured with Sr alone, in other stacks: the most negative of five caps of unknown dose (Kirsch et al., Applied Physics Letters, 2008), whose shifts were 0.25 to 0.6 V in size (Sivasubramani et al., VLSI Symposium 2007). No measured shift was compared for Yb.", "limits": "There is no silicon channel, gate metal or fixed charge, and the layer was put at the interface by hand. The potentials have no explicit long-range electrostatics. PET-MAD's energies favour large dipoles more than r²SCAN's do, so it probably exaggerates differences between layers. The slab's free faces can set its gap. The melt's height is fixed by an assumed volume for each oxide, which the added thickness mostly repeats.", "note": "This is one small glass. Its step scatters from glass to glass by 0.6 to 1.2 V, depending on the layer, so only the mean of many is a prediction. A state's shares are of its weight inside VASP's PAW spheres, and another division would give other shares.", "zero_of_the_shifts": "The blank only adds HfO₂ to HfO₂, which should shift nothing, yet its vacuum step lies 0.26 ± 0.05 V from that of the stack with no layer, for an unknown cause. So the zero of these shifts is unsure by about that much, and those from the blank were mostly more negative than the measured ones.", "threshold_shift_of_all_cells_V": {"mean": -0.468, "standard_error": 0.078, "cells": 127, "mean_from_the_stack_with_no_layer": -0.205}, "r2SCAN": {"vacuum_step_hafnia_less_silica_eV": -3.005, "slab_gap_eV": 2.789, "highest_filled_state_shares": {"O": 0.93, "Si": 0.0, "Hf": 0.0, "Yb": 0.06, "Sr": 0.01}, "lowest_empty_state_shares": {"O": 0.14, "Si": 0.0, "Hf": 0.86, "Yb": 0.0, "Sr": 0.0}, "threshold_shift_V": 1.636, "largest_force_left_eV_per_angstrom": 0.105, "dopants": {"Sr": {"effective_coordination_number": 4.47, "oxygen_bond_angstrom": 2.445, "share_of_its_oxygens_on_Si": 1.0, "share_of_its_oxygens_on_Hf": 0.12}, "Yb": {"effective_coordination_number": 4.74, "oxygen_bond_angstrom": 2.178, "share_of_its_oxygens_on_Si": 0.67, "share_of_its_oxygens_on_Hf": 0.48}}, "Si_O_Si_bridges": 36, "oxygens_on_one_Si": 24, "O_O_bonds": 0}, "structure_from_the_learned_potentials": {"cell_angstrom": [10.5, 10.5, 29.0], "elements": "O O Si O O O O Si Si O O Si O O O Si O O Si Si Si O O Si O O O Si O O Si Si O O O O O Si Si O O O Si Si O O Si O O Si O O O O O O O O O Si O Si Si O O O O Si Si O O Si Hf O O O Hf Hf O O O Hf O Hf O Hf Hf O O Hf Hf O O O O Hf O O O O Hf Hf O Hf Hf O O O O O O O O O Hf Hf Hf Hf O O O O O Hf O O Hf O O O O Hf O O O Hf Hf O O O Hf O O O O Yb Sr O Yb O O O Yb Yb Yb O Yb O O O O Sr O", "tags": "1000101110101100011011011111001100111011010100010001010111100101000010001122121211112122222221222112121221121122111212221221111111121222112212211111111111111111111", "positions_angstrom": [[9.843, 2.022, 11.135], [0.514, 7.755, 7.971], [7.578, 5.099, 6.01], [5.448, 2.96, 7.364], [10.185, 9.901, 10.706], [6.96, 9.418, 5.793], [7.821, 9.253, 9.899], [9.654, 4.238, 16.844], [2.72, 0.474, 9.477], [1.35, 4.02, 5.426], [2.226, 3.136, 13.937], [0.034, 3.964, 6.41], [1.282, 1.281, 9.616], [5.984, 7.783, 12.14], [3.249, 5.728, 5.656], [6.077, 6.374, 8.264], [7.47, 6.648, 5.436], [9.895, 6.06, 9.717], [10.233, 0.908, 10.04], [3.808, 7.034, 6.42], [5.383, 3.723, 11.233], [6.939, 3.295, 11.197], [5.039, 7.69, 5.591], [7.841, 10.406, 13.879], [2.576, 4.861, 11.596], [5.25, 8.933, 9.765], [4.496, 2.646, 12.111], [5.225, 7.594, 10.745], [6.71, 7.757, 7.697], [0.316, 5.029, 7.601], [6.442, 10.082, 9.592], [3.044, 2.31, 15.017], [4.504, 6.445, 7.794], [2.979, 3.756, 7.497], [5.344, 7.338, 18.183], [3.152, 0.261, 11.01], [9.604, 3.254, 15.615], [4.164, 3.02, 8.321], [9.961, 6.321, 11.317], [8.377, 1.44, 13.971], [4.05, 3.232, 5.173], [2.007, 6.093, 9.296], [5.555, 2.891, 5.758], [8.816, 9.135, 11.144], [9.461, 0.794, 8.604], [3.743, 1.508, 8.729], [9.966, 0.881, 7.074], [6.2, 0.617, 10.778], [0.534, 10.145, 6.762], [2.902, 4.169, 5.906], [2.411, 9.718, 8.501], [6.051, 6.432, 9.868], [6.595, 4.036, 5.246], [6.647, 8.537, 16.45], [0.008, 2.388, 6.798], [8.294, 9.802, 12.493], [8.96, 7.576, 11.604], [3.631, 7.252, 11.009], [0.985, 6.827, 11.628], [0.559, 6.25, 8.612], [9.084, 4.483, 5.844], [5.368, 7.439, 16.514], [1.488, 8.949, 7.416], [4.636, 3.762, 9.714], [8.576, 0.774, 6.264], [6.12, 1.372, 5.583], [6.996, 5.216, 7.545], [7.029, 0.372, 6.519], [2.364, 6.249, 10.873], [2.605, 8.134, 6.53], [6.599, 0.377, 8.143], [6.583, 7.89, 6.072], [1.684, 2.047, 18.253], [2.847, 9.158, 20.204], [6.47, 5.597, 23.819], [1.551, 0.349, 22.013], [4.236, 3.694, 19.63], [2.662, 9.096, 22.295], [8.427, 3.765, 17.924], [9.328, 3.848, 21.814], [6.924, 2.085, 16.4], [8.897, 7.831, 16.066], [0.176, 2.107, 19.845], [9.525, 3.867, 19.722], [4.028, 2.099, 23.783], [1.363, 9.209, 17.923], [0.076, 0.346, 23.4], [4.081, 0.35, 21.819], [9.277, 2.099, 23.774], [2.665, 2.099, 22.304], [7.912, 5.596, 22.291], [9.275, 5.602, 23.77], [6.472, 9.092, 23.819], [2.904, 2.056, 20.073], [1.219, 2.097, 23.827], [5.327, 0.343, 23.404], [4.079, 3.846, 21.82], [0.358, 3.749, 17.911], [8.099, 0.331, 18.169], [6.798, 3.844, 22.012], [3.954, 7.546, 19.681], [5.325, 7.344, 23.397], [0.3, 8.485, 16.478], [5.326, 3.845, 23.405], [7.914, 2.096, 22.297], [8.213, 5.554, 20.194], [3.293, 5.607, 20.033], [1.548, 3.847, 22.014], [5.376, 9.105, 19.959], [5.551, 0.258, 17.979], [9.326, 7.346, 21.808], [6.798, 0.345, 22.01], [0.212, 5.694, 19.684], [2.877, 3.792, 18.21], [6.79, 2.104, 18.467], [0.073, 3.847, 23.403], [6.824, 9.093, 18.541], [2.662, 5.599, 22.297], [1.218, 5.599, 23.821], [9.33, 0.351, 21.812], [8.315, 7.662, 18.078], [4.076, 7.344, 21.813], [6.471, 2.093, 23.823], [4.181, 0.289, 19.678], [5.396, 1.963, 19.93], [8.148, 2.169, 20.08], [9.553, 0.378, 19.619], [5.676, 3.808, 18.172], [2.795, 0.225, 18.149], [2.483, 7.502, 18.221], [9.935, 5.821, 16.74], [0.073, 7.346, 23.395], [8.134, 9.106, 20.179], [1.545, 7.347, 22.003], [4.028, 9.095, 23.77], [7.912, 9.096, 22.289], [6.141, 3.958, 15.847], [0.168, 0.596, 17.79], [6.796, 7.346, 22.002], [1.22, 9.094, 23.819], [9.336, 7.218, 19.743], [9.277, 9.097, 23.765], [4.027, 5.599, 23.775], [4.368, 3.305, 15.377], [0.084, 9.001, 19.446], [8.469, 3.061, 12.477], [3.645, 5.146, 13.684], [5.386, 5.109, 12.099], [4.822, 0.607, 12.287], [2.137, 2.036, 16.322], [7.078, 4.232, 14.18], [4.193, 8.365, 15.92], [1.669, 5.534, 18.204], [5.046, 10.299, 15.779], [8.978, 1.295, 16.096], [8.193, 6.952, 14.558], [7.239, 6.157, 12.863], [5.514, 5.97, 15.877], [6.22, 10.366, 14.007], [8.624, 9.782, 15.206], [9.225, 5.14, 12.152], [1.961, 2.633, 11.668], [3.723, 0.892, 14.525]]}, "structure_after_r2SCAN": {"cell_angstrom": [10.5, 10.5, 29.0], "elements": "O O Si O O O O Si Si O O Si O O O Si O O Si Si Si O O Si O O O Si O O Si Si O O O O O Si Si O O O Si Si O O Si O O Si O O O O O O O O O Si O Si Si O O O O Si Si O O Si Hf O O O Hf Hf O O O Hf O Hf O Hf Hf O O Hf Hf O O O O Hf O O O O Hf Hf O Hf Hf O O O O O O O O O Hf Hf Hf Hf O O O O O Hf O O Hf O O O O Hf O O O Hf Hf O O O Hf O O O O Yb Sr O Yb O O O Yb Yb Yb O Yb O O O O Sr O", "tags": "1000101110101100011011011111001100111011010100010001010111100101000010001122121211112122222221222112121221121122111212221221111111121222112212211111111111111111111", "positions_angstrom": [[9.853, 2.072, 11.094], [0.514, 7.755, 7.971], [7.578, 5.099, 6.01], [5.448, 2.96, 7.364], [10.219, 9.936, 10.703], [6.96, 9.418, 5.793], [7.852, 9.258, 9.858], [9.629, 4.437, 16.565], [2.709, 0.48, 9.452], [1.35, 4.02, 5.426], [2.168, 3.377, 13.791], [0.034, 3.964, 6.41], [1.284, 1.307, 9.573], [5.991, 7.864, 12.13], [3.249, 5.728, 5.656], [6.077, 6.374, 8.264], [7.47, 6.648, 5.436], [9.934, 6.025, 9.742], [10.248, 0.937, 10.018], [3.808, 7.034, 6.42], [5.374, 3.838, 11.2], [6.981, 3.595, 11.169], [5.039, 7.69, 5.591], [7.812, 10.508, 13.759], [2.588, 4.945, 11.497], [5.266, 9.036, 9.793], [4.547, 2.681, 12.015], [5.235, 7.677, 10.731], [6.71, 7.757, 7.697], [0.316, 5.029, 7.601], [6.496, 10.134, 9.591], [3.02, 2.529, 14.821], [4.504, 6.445, 7.794], [2.979, 3.756, 7.497], [5.283, 7.538, 17.972], [3.137, 0.275, 10.985], [9.612, 3.415, 15.369], [4.164, 3.02, 8.321], [10.023, 6.368, 11.32], [8.358, 1.536, 13.83], [4.05, 3.232, 5.173], [2.039, 6.169, 9.237], [5.555, 2.891, 5.758], [8.847, 9.16, 11.097], [9.461, 0.794, 8.604], [3.743, 1.508, 8.729], [9.966, 0.881, 7.074], [6.32, 0.695, 10.772], [0.534, 10.145, 6.762], [2.902, 4.169, 5.906], [2.411, 9.718, 8.501], [6.05, 6.494, 9.876], [6.595, 4.036, 5.246], [6.572, 8.754, 16.261], [0.008, 2.388, 6.798], [8.305, 9.805, 12.45], [8.988, 7.601, 11.55], [3.642, 7.352, 10.99], [1.033, 6.929, 11.592], [0.559, 6.25, 8.612], [9.084, 4.483, 5.844], [5.305, 7.648, 16.3], [1.488, 8.949, 7.416], [4.636, 3.818, 9.684], [8.576, 0.774, 6.264], [6.12, 1.372, 5.583], [6.996, 5.216, 7.545], [7.029, 0.372, 6.519], [2.392, 6.342, 10.799], [2.605, 8.134, 6.53], [6.599, 0.377, 8.143], [6.583, 7.89, 6.072], [1.629, 2.291, 18.014], [2.782, 9.408, 19.953], [6.406, 5.858, 23.551], [1.487, 0.61, 21.745], [4.142, 3.956, 19.367], [2.598, 9.357, 22.027], [8.366, 4.074, 17.638], [9.264, 4.109, 21.546], [6.873, 2.3, 16.22], [8.894, 8.008, 15.863], [0.088, 2.351, 19.618], [9.451, 4.118, 19.451], [3.964, 2.36, 23.515], [1.319, 9.454, 17.731], [0.011, 0.607, 23.132], [4.017, 0.611, 21.551], [9.212, 2.36, 23.506], [2.601, 2.36, 22.036], [7.848, 5.858, 22.023], [9.211, 5.863, 23.502], [6.407, 9.353, 23.551], [2.83, 2.313, 19.818], [1.155, 2.358, 23.559], [5.262, 0.605, 23.136], [4.014, 4.107, 21.552], [0.281, 3.934, 17.686], [8.044, 0.568, 17.966], [6.733, 4.106, 21.744], [3.881, 7.777, 19.424], [5.261, 7.605, 23.129], [0.292, 8.657, 16.323], [5.262, 4.106, 23.137], [7.85, 2.357, 22.028], [8.168, 5.818, 19.952], [3.253, 5.853, 19.809], [1.484, 4.108, 21.745], [5.306, 9.339, 19.704], [5.509, 0.492, 17.777], [9.261, 7.607, 21.54], [6.734, 0.607, 21.741], [0.144, 5.946, 19.378], [2.784, 4.068, 17.963], [6.698, 2.318, 18.257], [0.009, 4.108, 23.134], [6.768, 9.316, 18.307], [2.598, 5.86, 22.029], [1.153, 5.861, 23.553], [9.265, 0.612, 21.544], [8.282, 7.879, 17.845], [4.012, 7.606, 21.545], [6.406, 2.354, 23.555], [4.124, 0.527, 19.43], [5.3, 2.209, 19.689], [8.067, 2.457, 19.827], [9.503, 0.617, 19.379], [5.611, 4.03, 17.953], [2.761, 0.459, 17.911], [2.414, 7.735, 18.008], [10.035, 6.006, 16.47], [0.009, 7.608, 23.126], [8.064, 9.338, 19.933], [1.48, 7.608, 21.734], [3.964, 9.356, 23.501], [7.848, 9.357, 22.021], [6.094, 4.163, 15.673], [0.13, 0.815, 17.586], [6.732, 7.607, 21.734], [1.156, 9.355, 23.551], [9.302, 7.469, 19.499], [9.213, 9.359, 23.496], [3.962, 5.861, 23.506], [4.328, 3.513, 15.203], [0.026, 9.252, 19.244], [8.526, 3.172, 12.399], [3.517, 5.449, 13.59], [5.292, 5.205, 12.099], [4.827, 0.655, 12.172], [2.107, 2.244, 16.126], [7.118, 4.371, 14.081], [4.117, 8.578, 15.728], [1.534, 5.797, 17.83], [4.972, 10.519, 15.62], [8.93, 1.492, 15.92], [8.159, 7.079, 14.426], [7.222, 6.187, 12.712], [5.445, 6.173, 15.672], [6.197, 10.503, 13.912], [8.601, 9.939, 15.11], [9.327, 5.202, 12.191], [2.0, 2.727, 11.544], [3.686, 1.098, 14.345]]}, "run_times": ["melt and quench of 2 cells with the learned potential PET-MAD, 64 runs (163 atoms): 2,283 to 5,986 s each on 4 vCPUs (AMD EPYC, Intel Xeon).", "r²SCAN relaxation in VASP, 127 runs (163 atoms): 1,312 to 5,011 s each on 16 vCPUs (AMD EPYC, Intel Xeon).", "HSE06 single point in VASP, 4 runs (163 atoms): 970 to 1,998 s each on 16 vCPUs (AMD EPYC)."]}